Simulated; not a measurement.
{"formula": "MgPt6B3", "space_group": "Cm", "property": "optical response and colour of a metal", "method": {"name": "r²SCAN", "program": "dft", "known_error": "In our tests on 21 metals, its reflectance near 633 nm missed the measured one by 4 percentage points in the median, but by 19 to 28 in copper, TiN and AuAl₂, and in an earlier test by 38 in VN."}, "notes": ["The spectrum is that of independent particles, without local fields or spin–orbit coupling. The free electrons' damping isn't calculated, but taken as 0.1 eV. The transitions between bands are smeared by 0.1 eV, and their lifetimes, which would smooth peaks and dips, are left out.", "A reflectance is a flat surface's at normal incidence, and the colour is that of its mirror reflection in daylight. They and ε are means over polarisations. The film is free-standing and has that mean ε, and the sunlight is AM1.5G. The sphere is far smaller than the wavelength, and a value for a range is a mean over photon energy.", "The lowest plasmon is taken as the first energy at which ε₁ rises through zero with an ε₂ under 2, or under 5 if that zero is sharp. The strongest peak of energy loss can lie far higher. Over 8 eV ε₁ often grazes zero, so the plasmon can be many eV wide, and another zero could have counted. Its energy hasn't been tested against measurement."], "values": {"unscreened_plasma_energy_of_free_electrons_eV": 3.49, "least_unscreened_plasma_energy_over_polarisations_eV": 2.66, "polarisation_of_plasmon_and_onset": "in the direction in which the crystal conducts best", "lowest_plasmon_eV": 16.89, "interband_onset_eV": null, "reflectance_percent": {"450 nm": 53, "550 nm": 56, "633 nm": 60, "650 nm": 61}, "permittivity_at_633_nm": {"ε1": -4.8, "ε2": 24}, "interband_ε2": {"0.5 eV": 57, "0.75 eV": 56, "1 eV": 53, "1.25 eV": 45, "1.5 eV": 37, "2 eV": 23, "3 eV": 14, "5 eV": 7.9}, "plasmonic_quality_−ε1/ε2_at_633_nm": 0.2, "colour_CIELAB": {"L*": 80, "a*": 2, "b*": 3, "C*": 4}, "sunlight_absorbed_by_an_opaque_piece_percent": 39, "daylight_through_a_10_nm_film_percent": 22, "width_of_hyperbolic_range_eV": 0.0, "absorption_of_a_small_sphere_in_water_um2_per_um3": {"400 to 700 nm": 15, "700 to 1350 nm": 3.9}, "mean_interband_ε2_from_800_to_2500_nm": 50}, "structure": {"cell": {"a": 5.579, "b": 9.461, "c": 5.433, "beta": 107.45}, "sites": [["Mg", "2a", 0, 0, 0], ["Pt", "2a", 0.4321, 0, 0.8713], ["Pt", "2a", 0.4964, 0, 0.3987], ["Pt", "4b", 0.224, 0.2632, 0.883], ["Pt", "4b", 0.4351, 0.3172, 0.4169], ["B", "2a", 0.156, 0, 0.4951], ["B", "4b", 0.0456, 0.3277, 0.1654]], "relaxed_in": "r²SCAN", "starting_structure": "a calculated one from the Alexandria database"}, "ground_state": {"method": "r²SCAN", "program": "dft", "energy_above_hull_meV_per_atom": 32, "magnetic_order": "none"}, "notes_on_the_results": {"notes": ["The free electrons' plasma energy is 3.49 eV (4.6 at 29° from c, 2.8 along b and 2.7 at 12° from a). The plasmon is given for light polarised in the direction in which the crystal conducts best. That polarisation's ε₁ first rises through zero at 1.26 eV, but with an ε₂ of 24 that is too damped to count as a plasmon. The lowest zero that is sharp, or has little loss, is the plasmon at 16.89 eV.", "Up to 8 eV, the mean ε₂ of the transitions between bands has a local peak of 62 at 0.6 eV. For light polarised in the direction in which the crystal conducts best, the ε₂ of the transitions between bands is already over 1 at 0.3 eV, the lowest energy that is looked at, so no onset is given. A clear window, in which it stays under 1 just above the plasmon, is looked for only where the plasmon lies under 5 eV.", "At 633 nm, depending on the polarisation, the reflectance runs from 56 to 64%, a contrast of 7 points by the unrounded values.", "The absorption of a small sphere of it in water has no strong, clear peak between 0.5 and 5 eV, but rises to 57 μm² per μm³ by 5 eV. The sphere's plasmon needs ε₁ near −3.5 and a small ε₂.", "From 4.60 eV to 7.18 eV, ε₁ is negative for one polarisation and positive for another, and that is the widest of several such stretches. But to count as hyperbolic it has to be larger in size than ε₂ in both, and no such range is 0.05 eV wide. Within that stretch it comes nearest at 6.12 eV, where ε is −1.0 + 6.0i along b and 1.1 + 6.7i at 10° from c."]}, "run_times": {"this_property": ["r²SCAN single point with independent-particle optics (10 atoms, 8×8×8 k-mesh, 137 bands, k·p interpolation between the k-points): 51 s on 16 vCPUs (AMD EPYC)."]}}